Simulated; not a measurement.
{"formula": "SbAs2", "space_group": "C2/m", "property": "band gap", "method": {"name": "HSE06, without phonons or spin–orbit coupling, but for the values that name the coupling", "program": "dft", "known_error": "In our tests HSE06 closed several narrow gaps, of up to 0.3 eV, and an optical one of 0.75 eV. A zero can also be false where the real crystal has a lower symmetry."}, "structure": {"cell": {"a": 13.32, "b": 3.976, "c": 5.908, "beta": 107.08}, "sites": [["Sb", "4i", 0.1703, 0, 0.4551], ["As", "4i", 0.1515, 0, 0.9024], ["As", "4i", 0.4757, 0, 0.1866]], "relaxed_in": "r²SCAN+rVV10", "starting_structure": "a calculated one from the Alexandria database"}, "values": {"band_gap_eV": 0.0, "band_gap_with_spin_orbit_eV": 0.0}, "ground_state": {"method": "r²SCAN+rVV10", "program": "dft", "energy_above_hull_meV_per_atom": 43, "band_gap_eV": 0.0, "band_gap_with_spin_orbit_eV": 0.0, "magnetic_order": "none"}, "notes_on_the_results": {"notes": ["The valence and conduction bands overlap, by at least 0.30 eV.", "When HSE06 is made self-consistent with spin–orbit coupling, any gap is still under 0.05 eV."]}, "run_times": {"this_property": ["HSE06 single point with band energies (6 atoms, 135 k-points, bands at 13 k-points): 23 s on 16 vCPUs (AMD EPYC).", "HSE06+SOC single point with band energies (6 atoms, 135 k-points, bands at 3 k-points): 3.2 min on 16 vCPUs (AMD EPYC).", "Together these used 57 vCPU-minutes."]}}